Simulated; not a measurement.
{"title": "On amorphous ZrF₄, one Zr atom takes 1 CO", "sort": "ligand addition", "process": "A model of a step in thermal atomic layer etching. Materials and reagents are varied systematically, so this pair needn't be a known or workable etch.", "surface": "amorphous ZrF₄. The reacting atom is one of the top Zr atoms, chosen for its low coordination. It starts with 6 F as neighbours, of which 1 F is terminal.", "notation": "Each energy is that of its equation's right side less the left, so it's negative where energy is released. What isn't in square brackets is a gas.", "series": [{"series": "On fluorides and fluorinated surfaces, a metal atom takes 1 CO", "what_changes": "the surface", "here": "amorphous ZrF₄"}, {"series": "On surfaces of ZrF₄, a metal atom takes 1 CO", "what_changes": "the face or the site", "here": "amorphous ZrF₄"}, {"series": "On amorphous ZrF₄, one Zr atom takes 1 of a neutral base", "what_changes": "the ligand", "here": "CO"}, {"series": "On amorphous ZrF₄, one Zr atom takes one CO after another", "what_changes": "their number", "here": 1}], "method": {"slab": "The slab is the lowest of 16 melts that were quenched within about 25 ps by the learned potential PET-MAD with D3(BJ). Both its sides were relaxed in r²SCAN+rVV10 before its lowest atoms were held. For this record DFT relaxed all but the 29 held atoms of the slab's 105 (Zr₂₁F₈₄), in a periodic cell of 11.80 by 11.80 Å at 90° (1.39 nm²) that is 32.5 Å high.", "dft": "Plane-wave PAW DFT in our DFT code, with a cutoff of 570 eV (around which the plane waves fade out), the Γ point alone, Gaussian smearing of 0.02 eV and a dipole correction. Each gas is one molecule in a box, at the same cutoff. Structures were converged on r²SCAN+rVV10's own forces, to 0.03 eV/Å unless a doubt says otherwise, by our optimiser, in which a learned potential only chooses the next point. Each energy is then a single point with a search for lower electronic states, magnetic ones included. The values in HSE06-D3(BJ), rev-vdW-DF2, RPBE and ωB97M-V are such single points on r²SCAN+rVV10's structures, and not those methods' own minima or saddles. RPBE has no dispersion term, so can put a state that dispersion binds, as it does a large adsorbed molecule, far too high.", "search": "Each changed surface was searched with the potential PET-MAD-S 1.6, learned from r²SCAN without spin, with D3(BJ) added, in 144 to 480 relaxations from random starts, short hot dynamics, ligands placed anew and hops of anions. Only forms in which every ligand is whole and bonded to the reacting atom, and no other metal atom has moved by over 1.6 Å, were counted. Those counts include a deeper search, from new starts and with more moves of anions, for the surface without its Zr atom and 4 F. Molecules' shapes and spins were searched with the learned potential OrbMol-v2. DFT relaxed the lowest one or few of each, and its own lowest is given. A lower form may exist."}, "known_errors": ["This sort of step hasn't been checked against measurements on surfaces.", "Those repeats were made without any deeper search. On halides, slabs with 1.5 to 2.1 times the atoms changed 12 cases' energies by 0.076 eV on average (2.1% of their mean size), and by at most 0.22. VASP, on the same structures and where it found the same total moments, changed 26 cases' energies by 0.035 eV on average (1.3% of their mean size), and by at most 0.18. A finer k-mesh changed 24 cases' energies by 0.007 eV on average (0.2% of their mean size), and by at most 0.08.", "With two or more ligands on the atom, one search alone can miss a far lower form. ", "Molecules and crystals passed our check of the changes between like cases, against measured or tabulated enthalpies, which include the vibrations that these energies lack. r²SCAN+rVV10's mean errors, with their shares of the enthalpies' mean size, were 0.17 eV (5%) for 19 sublimations of halides, 0.10 eV (9%) for 13 gaseous dimers and adducts, 0.31 eV (33%) for 9 gas reactions that each exchange two to four F for Cl (half of it from InF₃ alone) and 0.33 eV (35%) for 4 reactions that form gaseous acetylacetonates. In the first two groups its values mostly lie above the enthalpies. On r²SCAN+rVV10's structures the four shares were 4, 8, 50 and 52% in HSE06-D3(BJ); 11, 10, 39 and 46% in rev-vdW-DF2; 43, 42, 41 and 53% in RPBE; 4, 5, 35 and 24% in ωB97M-V.", "Energies are electronic ones, extrapolated to no smearing, with no zero-point, thermal or entropy terms and no spin–orbit coupling. They hold for this slab and coverage, and the slab's size wasn't varied for this case.", "These are differences between minima. No barrier was calculated, nor any decomposition of the ligands, and each gas is the one written molecule, though some would condense or form larger ones."], "doubts": ["An amorphous surface has many unlike sites, and this is one site of one small model."], "values": [{"quantity": "energy to take up the last ligand", "definition": "[the starting surface] + CO → [the surface with 1 CO on its Zr atom]", "eV": {"r²SCAN+rVV10": -0.38, "HSE06-D3(BJ)": -0.29, "rev-vdW-DF2": -0.25, "RPBE": 0.18, "ωB97M-V": -0.31}, "agreement": "The 4 methods with dispersion agree on the sign, and span 0.13 eV, or 34% of r²SCAN+rVV10's value. RPBE, without dispersion, has the opposite sign to r²SCAN+rVV10."}, {"quantity": "energy for the atom to leave with its ligands", "definition": "[the surface with 1 CO on its Zr atom] → [the surface without its Zr atom and 4 F] + ZrF₄(CO)", "eV": {"r²SCAN+rVV10": 3.01, "HSE06-D3(BJ)": 2.73, "rev-vdW-DF2": 2.37, "ωB97M-V": 2.98}}, {"quantity": "energy for the atom to leave as its plain halide", "definition": "[the starting surface] → [the surface without its Zr atom and 4 F] + ZrF₄", "eV": {"r²SCAN+rVV10": 2.97, "HSE06-D3(BJ)": 2.73, "rev-vdW-DF2": 2.39, "ωB97M-V": 2.97}}, {"quantity": "energy of the whole removal from this site", "definition": "[the starting surface] + CO → [the surface without its Zr atom and 4 F] + ZrF₄(CO)", "eV": {"r²SCAN+rVV10": 2.63, "HSE06-D3(BJ)": 2.44, "rev-vdW-DF2": 2.12, "ωB97M-V": 2.68}}], "states": {"about": "All of these are r²SCAN+rVV10's, unless a key names another method. An atom's number is its place in the cell, and a bonded neighbour is any atom within about 1.3 times the sum of the covalent radii. A slab's gap and edges are those of the whole thin slab at its k-points, surface states and underside included, so they aren't the material's own. Where a molecule has no bound empty level, its LUMO is a state of its box. The dipole is the whole cell's, and is positive where its positive end is on top. Numbers differ from state to state. Positions are those of the reacting atom, its ligands and their bonded neighbours, or of the atoms around a vacancy, with the vacuum along +z.", "each": [{"state": "the starting surface", "formula": "Zr₂₁F₈₄", "bonded_neighbours_Å": {"Zr91": "F26 1.87, F61 2.02, F31 2.03, F56 2.04, F35 2.05, F71 2.12"}, "bonds_that_tie_it_to_the_surface_Å": {"Zr91": [2.02, 2.03, 2.04, 2.05, 2.12]}, "bader_charges_e": {"Zr91": 2.89}, "gap_eV": {"r²SCAN+rVV10": 5.57, "HSE06-D3(BJ)": 7.06}, "band_edges_from_the_vacuum_eV": {"r²SCAN+rVV10": {"highest_filled": -10.66, "lowest_empty": -5.09}, "HSE06-D3(BJ)": {"highest_filled": -11.84, "lowest_empty": -4.78}}, "dipole_e_Å": -0.31, "positions_Å": "F26 0.28 5.49 17.56; F31 -1.58 5.10 15.17; F35 2.39 5.20 15.39; F56 0.40 7.38 15.39; F61 0.55 3.36 15.47; F71 0.56 5.50 13.59; Zr91 0.37 5.36 15.69"}, {"state": "the surface with 1 CO on its Zr atom", "formula": "Zr₂₁COF₈₄", "other_starts_relaxed_by_dft_lie_higher_by_eV": [0.02, 0.06, 0.1], "bonded_neighbours_Å": {"Zr91": "F26 1.89, F61 2.04, F56 2.05, F31 2.05, F35 2.09, F71 2.13, C106 2.63"}, "bonds_that_tie_it_to_the_surface_Å": {"Zr91": [2.04, 2.05, 2.05, 2.09, 2.13]}, "ligands'_bonds_to_metal_atoms_Å": ["CO: C106–Zr91 2.63"], "rise_from_its_starting_place_Å": 0.03, "bader_charges_e": {"Zr91": 2.88, "C106": 1.19, "sum over the ligands": 0.06}, "gap_eV": {"r²SCAN+rVV10": 5.58, "HSE06-D3(BJ)": 7.06}, "band_edges_from_the_vacuum_eV": {"r²SCAN+rVV10": {"highest_filled": -10.35, "lowest_empty": -4.77}, "HSE06-D3(BJ)": {"highest_filled": -11.52, "lowest_empty": -4.46}}, "dipole_e_Å": -0.06, "positions_Å": "F26 0.84 5.09 17.52; F31 -1.58 4.95 15.14; F35 2.37 5.22 15.25; F56 0.53 7.38 15.35; F61 0.55 3.38 15.34; F71 0.50 5.50 13.60; Zr91 0.34 5.38 15.72; C106 -1.34 6.70 17.25; O107 -1.99 7.27 17.96"}, {"state": "CO", "formula": "CO", "bader_charges_e": {"C1": 1.21}}, {"state": "the surface without its Zr atom and 4 F", "formula": "Zr₂₀F₈₀", "other_starts_relaxed_by_dft_lie_higher_by_eV": [0.04, 0.15, 0.18, 0.2], "bonded_neighbours_Å": {"F26": "Zr81 1.88", "F67": "Zr86 2.07, Zr82 2.27", "Zr81": "F26 1.88, F5 2.03, F22 2.06, F23 2.13, F55 2.13, F24 2.14, F15 2.39", "Zr82": "8 F at 1.87 to 2.27", "Zr86": "8 F at 2.04 to 2.71", "F34": "Zr90 1.88", "Zr100": "F20 1.88, F30 1.91, F47 2.07, F39 2.08, F45 2.10, F68 2.21", "Zr91": "F40 1.86, F33 2.06, F15 2.08, F19 2.12, F18 2.14, F1 2.26, F58 2.27"}, "gap_eV": {"r²SCAN+rVV10": 5.75, "HSE06-D3(BJ)": 7.24}, "dipole_e_Å": -0.05, "positions_Å": "F26 10.08 4.78 15.34; F34 16.35 15.96 15.55; F67 12.20 6.80 13.77; Zr81 9.21 3.91 13.92; Zr82 11.97 9.03 14.14; Zr86 11.76 6.28 11.81; Zr91 7.92 8.02 14.15; Zr100 13.15 12.91 14.83"}, {"state": "ZrF₄(CO)", "formula": "ZrCOF₄", "bonded_neighbours_Å": {"Zr1": "F5 1.90, F3 1.91, F2 1.91, F4 1.91, C6 2.70"}, "bader_charges_e": {"Zr1": 2.75, "F2": -0.7, "F3": -0.7, "F4": -0.7, "F5": -0.69, "C6": 1.2}, "homo_lumo_gap_eV": {"r²SCAN+rVV10": 7.01, "HSE06-D3(BJ)": 8.59}, "positions_Å": "Zr1 8.32 9.17 7.81; F2 9.12 7.70 6.89; F3 6.54 8.86 8.41; F4 9.45 10.02 9.10; F5 8.11 10.49 6.46; C6 8.62 7.30 9.73; O7 8.75 6.52 10.53"}, {"state": "ZrF₄", "formula": "ZrF₄", "bonded_neighbours_Å": {"Zr1": "F5 1.90, F3 1.90, F2 1.90, F4 1.90"}, "bader_charges_e": {"Zr1": 2.75, "F5": -0.69}}]}, "run_times": ["r²SCAN+rVV10 relaxation in our DFT code, with the learned potential PET-MAD choosing the steps, 15 runs (100 to 107 atoms): 60 to 453 s each on 16 vCPUs (AMD EPYC, Intel Xeon).", "r²SCAN+rVV10 single point in our DFT code, with a search for lower electronic states, 15 runs (100 to 107 atoms): 83 to 688 s each on 16 vCPUs (AMD EPYC, AMD EPYC 9755, Intel Xeon).", "search for low forms with the learned potential PET-MAD and D3(BJ), 6 runs (100 to 107 atoms): 1,645 to 4,433 s each on 16 vCPUs (AMD EPYC, Intel Xeon).", "rev-vdW-DF2 single point in our DFT code, with a search for lower electronic states, 4 runs (100 to 107 atoms): 84 to 153 s each on 16 vCPUs (AMD EPYC, Intel Xeon).", "RPBE single point in our DFT code, with a search for lower electronic states, 4 runs (100 to 107 atoms): 38 to 93 s each on 16 vCPUs (AMD EPYC, Intel Xeon).", "HSE06-D3(BJ) single point in our DFT code, with a search for lower electronic states, 4 runs (100 to 107 atoms): 17 to 23 s each on one H100.", "ωB97M-V single point in our DFT code, with a search for lower electronic states, 4 runs (100 to 107 atoms): 43 to 83 s each on one H100.", "search for a molecule's low forms with the learned potential OrbMol-v2, 3 runs (3 to 7 atoms): 7 to 16 s each on 8 vCPUs (AMD EPYC, Intel Xeon).", "r²SCAN+rVV10 relaxation of a molecule in our DFT code, with the learned potential OrbMol-v2 choosing the steps, 3 runs (2 to 7 atoms): 11 to 43 s each on 16 vCPUs (AMD EPYC).", "r²SCAN+rVV10 single point of a molecule in our DFT code, with a search for lower electronic states, 3 runs (2 to 7 atoms): 36 to 63 s each on 8 vCPUs (AMD EPYC).", "rev-vdW-DF2 single point of a molecule in our DFT code, with a search for lower electronic states, 3 runs (2 to 7 atoms): 18 to 70 s each on 8 vCPUs (AMD EPYC, Intel Xeon).", "RPBE single point of a molecule in our DFT code, with a search for lower electronic states, 3 runs (2 to 7 atoms): 11 to 40 s each on 8 vCPUs (AMD EPYC, Intel Xeon).", "HSE06-D3(BJ) single point of a molecule in our DFT code, with a search for lower electronic states (2 atoms): 18 s on 8 vCPUs (AMD EPYC).", "ωB97M-V single point of a molecule in our DFT code, with a search for lower electronic states (2 atoms): 92 s on 8 vCPUs (AMD EPYC).", "HSE06-D3(BJ) single point of a molecule in our DFT code, with a search for lower electronic states, 2 runs (5 to 7 atoms): 8 to 12 s each on one H200.", "ωB97M-V single point of a molecule in our DFT code, with a search for lower electronic states, 2 runs (5 to 7 atoms): 14 s each on one H200."]}